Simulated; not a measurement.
{"formula": "MgPdAg14", "space_group": "Amm2", "property": "electric field gradients and quadrupole couplings", "method": {"name": "r²SCAN", "program": "our DFT code", "known_error": "In our tests on 74 crystals, 83 quadrupole couplings of various elements lay typically 10% from the measured ones, and within 25% four times in five, though small ones can be far off."}, "notes": ["The gradients are for atoms at rest. Vzz is the tensor's principal value of largest size. A coupling is the size of eQVzz/h, for the isotope's tabulated quadrupole moment Q (Stone, IAEA, INDC(NDS)-0833, 2021). A site's number counts its element's sites in the structure's order.", "The gradient at Pd is what is left of large parts that cancel. In our repeats of gradients over 0.3 × 10²¹ V/m² that passed our other checks, our DFT code's and VASP's sizes differed by over a quarter at 3 of 36 sites of Pd and 12 of 55 of Pt."], "caution": "Some of these results are doubtful; see the notes after them.", "values": {"sites": {"Mg": {"Vzz_1e21_V_per_m2": -0.49, "asymmetry": 0.62, "Vzz_axis": "along b (towards a neighbouring Pd)", "isotope": "25Mg", "quadrupole_coupling_size_MHz": 2.38, "highest_NQR_line_MHz": 0.67}, "Pd": {"Vzz_1e21_V_per_m2": 4.32, "asymmetry": 0.19, "isotope": "105Pd", "quadrupole_coupling_size_MHz": 69.0, "highest_NQR_line_MHz": 20.6}, "Ag1": {"Vzz_1e21_V_per_m2": null}, "Ag2": {"Vzz_1e21_V_per_m2": null}, "Ag3": {"Vzz_1e21_V_per_m2": -1.7, "asymmetry": 0.26}, "Ag4": {"Vzz_1e21_V_per_m2": 1.69, "asymmetry": 0.15}, "Ag5": {"Vzz_1e21_V_per_m2": 4.78, "asymmetry": 0.83}, "Ag6": {"Vzz_1e21_V_per_m2": null}, "Ag7": {"Vzz_1e21_V_per_m2": -2.39, "asymmetry": 0.89}}}, "structure": {"cell": {"a": 9.512, "b": 5.741, "c": 10.037}, "sites": [["Mg", "2a", 0, 0, 0], ["Pd", "2a", 0, 0, 0.5002], ["Ag", "2b", 0.5, 0, 0.1689], ["Ag", "2b", 0.5, 0, 0.6689], ["Ag", "4c", 0.2476, 0, 0.335], ["Ag", "4c", 0.2499, 0, 0.8346], ["Ag", "4d", 0, 0.2488, 0.7501], ["Ag", "4e", 0.5, 0.25, 0.4189], ["Ag", "8f", 0.2482, 0.2493, 0.5839]], "relaxed_in": "r²SCAN", "starting_structure": "a calculated one from the Alexandria database"}, "ground_state": {"method": "r²SCAN", "program": "our DFT code", "energy_above_hull_meV_per_atom": 31, "magnetic_order": "none"}, "notes_on_the_results": {"notes": ["In 10²¹ V/m², Vzz comes out as +0.41 (asymmetry 0.22) at Ag1, +1.09 (asymmetry 0.30) at Ag2 and −0.65 (asymmetry 0.21) at Ag6. That isn't given as a value, since it changes much with the k-points.", "At Mg, a coarser mesh of k-points changes the gradient by 8%.", "At Pd, Ag3, Ag4, Ag5 and Ag7, a coarser mesh of k-points may change the gradient by up to a quarter, or by 0.04 × 10²¹ V/m² where it is small.", "Where the asymmetry is near 1, Vzz's sign and axis say little."]}, "run_times": {"this_property": ["Our DFT code, r²SCAN single point with electric field gradients, 2 runs (16 atoms): 34 s (400 k-points) and 74 s (847 k-points) on 16 vCPUs (Intel Xeon)."]}}